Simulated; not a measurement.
{"formula": "K2NaAg3(CN)6", "space_group": "P-31m", "property": "relaxed structure and formation energy", "method": {"name": "r²SCAN", "program": "dft", "known_error": "On compounds other than oxides and halides in our tests, it missed measured formation enthalpies by 0.06 eV per atom and volumes by 1.6% on average. Its competing phases and elements may have used one too. Put on one zero, their energies agreed within 0.13 meV per atom in nine of ten, but about one magnetic run in fifty ended in another state."}, "notes": ["A learned potential took the relaxation's first steps, and DFT finished it. No distortion of lower symmetry was looked for, except any that an order of spins or orbitals brings, so the crystal may be unstable against one.", "The hull is built from a list of measured and predicted phases of these elements, in the same method. Most of those were relaxed by a learned potential and then loosely by DFT, which in a few left the potential's cell as it was.", "In our tests the cohesive energies of 22 transition metals missed by 0.4 eV per atom on average, and a compound carries its elements' errors in proportion.", "Our list of phases has no other structure of this formula, so none was compared.", "The gap in r²SCAN is typically 20 to 30% too narrow, by our tests."], "values": {"formation_energy_eV_per_atom": -0.042, "energy_above_hull_meV_per_atom": 208, "cohesive_energy_eV_per_atom": 4.81, "band_gap_eV": 2.82, "gap_is_direct": true, "least_direct_gap_eV": 2.82, "density_g_per_cm3": 2.71, "volume_Å3_per_atom": 19.79, "magnetic_order": "none", "dimensions_of_bonding": 3, "is_polar": false, "nearest_neighbours_Å": {"C–N": 1.16, "Ag–C": 2.04, "Na–N": 2.5, "K–N": 2.85}, "neighbours": {"K": "6 N at 2.85 Å [KN₆ octahedron, angles 78 to 96°]", "Na": "6 N at 2.50 Å [NaN₆ octahedron]", "Ag": "2 C at 2.04 Å (180° apart)", "C": "1 N at 1.16 Å and 1 Ag at 2.04 Å (N–C–Ag 177°)", "N": "1 C at 1.16 Å, 1 Na at 2.50 Å and 2 K at 2.85 Å"}, "shortest_distances_of_other_pairs_Å": {"Ag–Ag": 3.44, "K–K": 3.97, "K–Na": 3.97}, "lowest_mixture_of_other_formulas": [{"formula": "KC2N3", "space_group": "P2_1/c", "share_of_atoms": 0.5, "formation_energy_eV_per_atom": -0.256, "structure_is_from": "the Materials Project"}, {"formula": "Ag", "share_of_atoms": 0.167}, {"formula": "Na2CN2", "space_group": "C2/m", "share_of_atoms": 0.139, "formation_energy_eV_per_atom": -0.58, "structure_is_from": "the Materials Project"}, {"formula": "C", "share_of_atoms": 0.125}, {"formula": "K2CN2", "space_group": "C2/m", "share_of_atoms": 0.069, "formation_energy_eV_per_atom": -0.598, "structure_is_from": "the Materials Project"}], "energy_above_that_mixture_meV_per_atom": 208}, "measured": ["Measured at an unlisted temperature: a = 7.051 Å and c = 8.577 Å (Acta Crystallographica C 45, 1619, 1989; COD 2020338). The relaxed volume is 3.5% smaller. In the measured cell, the relaxed fractional coordinates put every atom within 0.03 Å of its measured place. One C atom's nearest N in the measured crystal lies at 1.13 Å, and in the relaxed one those two lie 1.16 Å apart. Either the calculation or the measurement may be at fault, since published coordinates are often much less sure than the cell.", "Measured: volume 20.51 Å³/atom (diffraction)."], "structure": {"cell": {"a": 6.883, "c": 8.684}, "sites": [["K", "2c", "1/3", "2/3", 0], ["Na", "1a", 0, 0, 0], ["Ag", "3g", 0.5, 0, 0.5], ["C", "6k", 0.3642, 0, 0.2908], ["N", "6k", 0.2942, 0, 0.169]], "relaxed_in": "r²SCAN", "before_relaxation": {"source": "a measured one from the Crystallography Open Database", "space_group": "P-31m", "cell": {"a": 7.051, "c": 8.577}, "sites": [["K", "2c", "1/3", "2/3", 0], ["Na", "1a", 0, 0, 0], ["Ag", "3g", 0.5, 0, 0.5], ["C", "6k", 0.3631, 0, 0.2883], ["N", "6k", 0.2962, 0, 0.1684]]}}, "notes_on_the_results": {"notes": ["The formation energy is relative to bcc K, bcc Na, fcc Ag, graphite and N₂ molecules.", "The relaxed crystal is itself among the listed phases, one from the Materials Project, and the Materials Project or the COD lists a sample in its space group.", "No moments survive from a start with parallel spins.", "The band gap is direct, at Γ."]}, "run_times": {"relaxation_and_ground_state": ["r²SCAN single point, 2 runs (18 atoms): 17 s (24 k-points, spin-polarised) and 17 s (150 k-points) on 4 vCPUs (AMD EPYC).", "r²SCAN relaxation (18 atoms, 24 k-points, 4 steps): 12 s on 4 vCPUs (AMD EPYC).", "r²SCAN single point with band energies (18 atoms, 24 k-points, bands at 38 k-points): 13 s on 16 vCPUs (AMD EPYC).", "r²SCAN single point with band energies (18 atoms, 24 k-points, bands at 3 k-points): 10 s on 4 vCPUs (AMD EPYC).", "Together these used 7.2 vCPU-minutes."]}}